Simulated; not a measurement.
{"what": "the Si 2p, Zr 3d and O 1s XPS lines at a defect", "defect": "interstitial H", "place": "0.7 Å into the amorphous SiO₂ from interface 1, the upper (001) face of Si under SiO₂", "stack": "ZrO₂/SiO₂ on Si(001)", "series": ["XPS lines: interstitial H beside site 99 in a stack of HfO₂/SiO₂ on Si(001), and in stacks of the same bonding, by the high-κ layer's share of Zr"], "model": "The clean cell has 289 atoms and is 10.9 × 10.9 Å in the plane. It repeats 16 Å of Si, 6 Å of amorphous SiO₂, 10 Å of amorphous ZrO₂ and 6 Å of amorphous SiO₂, with no vacuum. The cell is a periodic stack of 16 Å of Si(001), at its own r²SCAN lattice in the plane, and 10 Å of amorphous ZrO₂, of about 5.5 g/cm³, with 6 Å of amorphous SiO₂ between them on each side. The channel's two faces have 24 Si–O and 4 Si–H bonds, and 2 Si–Si between their own atoms. The film has just enough oxygen to close every shell. The learned potentials NEP89 and PET-MAD melted the film and cooled it over about 160 ps, with restraints that kept the faces' chosen bonds, the layers and a small dipole, and kept it from crystallising. It was chosen from several such quenches for a clean gap and a weak field in the channel, in r²SCAN, as HfO₂/SiO₂ on Si(001), whose elements were then changed. r²SCAN made and undid 12 defects in it, to let it settle, and relaxed its atoms and its period. A real interface has many local structures, and this is only one model.", "method": "XPS binding energies by ΔSCF in VASP 6.6.1, with plane waves to 420 eV and PAW potentials, in the screened hybrid HSE06, the meta-GGA r²SCAN and the GGA PBEsol, each self-consistent. A binding energy is the total energy with one core electron taken from one atom, less the ground state's, with the atoms held. The valence electrons relax about the hole. The hole is spherical and has no spin, and the other core electrons are frozen, so there are no multiplets, spin–orbit splittings, satellites or widths. The structures were relaxed beforehand in our DFT code's HSE06. The runs have the one k-point (¼, ¼, ¼). The electron leaves the cell, and the hole's periodic images are removed by this study's own solution of Komsa and Pasquarello's model, with the layers' calculated optical permittivities. That leaves a lone hole at its nearest interface, with the thick layer on each side going on for ever, and with any layer of under 8.5 Å between them as it is. No layer has free carriers. The defect has the lowest form that a search found near its site, from starts that were built by rule or proposed by learned potentials. It's named as it was built, and its bonds show what it became. Only a few of the added and near atoms have a hole. Most near ones were picked for a bond to an added atom or for the largest change of their potential in our DFT code, so they aren't typical. Each charge has the spin that a search for lower electronic states found in our DFT code, and keeps it with the hole. Of the charges that stayed at the defect, those given are up to three that HSE06 has lowest as the Fermi level crosses the gap of Si, with the one at its top, and the neutral one of a bare O vacancy. None under −4 was tried, and those over +4 only for some impurities and added protons. The defect's own images are removed by that model too, with static permittivities, and its cell is lined up with the clean stack at the far atoms. The PAW files are H, O, Si_GW and Zr_sv. VASP's warning from BRMIX comes once, as a charged cell's run starts from neutral atoms' densities, and is harmless there. Where mixing didn't settle, a run went on by direct minimisation, and any error from FEXCP is that first try's.", "known_errors": "Against measurements, this study's HSE06 values (r²SCAN's at metals) were off on average by 0.32 eV (28.4%) in 55 shifts of atoms at interfaces or defects (with the right sign in 50 of the 51 of 0.3 eV or more), 0.33 eV (12.1%) in 16 shifts between layers (with the right sign in 16 of the 16 of 0.3 eV or more) and 0.42 eV (42% of a typical shift of 1 eV) in 38 lines counted from another element's or from a metal's Fermi level. Our marks are 25% with nine right signs in ten for each of the first two groups, and 0.5 eV for the third. By those, the first misses. Without GeO₂'s values, whose miss led us to change Ge's PAW file, the first group was 0.29 eV (26.6%) off, and the first misses. 49 more measured values have no calculated one. A measured peak's assignment to a bonding is itself often inferred, and some were measured on another shell, as Ga's and Ge's 3d. Of the shifts in the first two groups, Si's 36 were 0.20 eV (10.8%) off; O's 12 were 0.50 eV (32.1%) off. As a test of the frozen core, HSE06's shifts between gas molecules were set against all-electron ΔSCF in PySCF: Si 2p was, on average over 5 shifts, 0.26 eV (12%) too large; Zr 3d was, in one shift, 0.09 eV (4%) too large; O 1s was, on average over 15 shifts, 0.02 eV (1%) off. In r²SCAN, a cell of twice the area moved six shifts in three clean stacks by up to 0.04 eV (4% of a shift of 1 eV), and a 4 × 4 mesh of k-points by up to 0.01. A shift between two layers includes this model's interface dipole. Its error can only be judged from the band offsets, which have the functional's own error too. In our DFT code's HSE06 its barrier for holes from Si into amorphous SiO₂, as a mean over its interfaces, is 0.61 eV (14%) under the median of 4 laboratories' measurements. Over this study's defects the size checks average 0.02, 0.03 and 0.07 eV at charges 0, ±1 and ±2 (about 9, 3 and 6% of the initial-state changes), though far-reaching forms have none. At ±3 and ±4, where few have one, the correction for the defect's images averages 0.4 eV (25%). No higher charge has one, so those are the least sure. ", "notes": ["A hole and its periodic images can pull an empty level under the filled ones, and the lowest state then has electrons in that level, which sudden photoemission need not put there. Where that happened or was likely, or the run didn't settle, the value is instead that of the state which direct minimisation reaches from the ground state's orbitals, with no empty bands, of which VASP warns. That is so in HSE06, r²SCAN and PBEsol for Zr174 in the clean stack, Zr141 in the clean stack, Zr136 in the clean stack, Zr140 in charge +1 and Zr140 in charge −1, and in r²SCAN and PBEsol for O212 in the clean stack, O196 in the clean stack and O142 in the clean stack, and in HSE06 and r²SCAN for Zr140 in the clean stack, and in PBEsol for O97 in charge +1.", "No value is given where a run didn't converge or gave no result. That is so in PBEsol for Zr140 in the clean stack.", "No value is given where the hole pulls an empty level under the filled ones, and draws electrons into it, which sudden photoemission need not do. That is so in r²SCAN and PBEsol for Si85 in charge +1."], "conventions": "A shift is positive where the binding energy is higher, and counts from a layer's mean line in the clean stack: Si 2p from that of the Si, Zr 3d from that of the amorphous ZrO₂ and O 1s from that of the amorphous SiO₂ between interfaces 1 and 2. A mean line is that of the layer's regular inner atoms, with their mean initial state and the mean screening of up to three of them. A shift's initial-state part is that of the core's Kohn–Sham level in the ground state, and its final-state part is the rest, which comes from how the hole is screened. Each binding energy is calculated as a difference from the same line in a gas, and put on an absolute scale by the measured Si 2p at 107.3 eV in SiH₄ (as given in Ozaki, arXiv:1607.05544, 2016) and O 1s at 539.9 eV in H₂O (as given in Huang, J. Chem. Theory Comput., 20, 7990, 2024). A shift uses no measured value. The valence edge of Si is its bulk's, at the layer's middle in the clean stack, in each functional's own bands, and a crystal's includes spin–orbit coupling. Its distance from this cell's last filled level is our DFT code's, with r²SCAN's for PBEsol. A measurement from the Fermi level is higher by that level's height over the edge. An IAO charge is an atom's charge in our DFT code's intrinsic atomic orbitals, in HSE06, without the hole. Atoms keep their numbers in the clean stack. A depth counts from the plane that divides two layers, which an interface's own atoms can lie on either side of. Interface 1 is the upper (001) face of Si under SiO₂. Interface 2 is the first interface of SiO₂ with ZrO₂. Interface 3 is the second interface of SiO₂ with ZrO₂. Interface 4 is the lower (001) face of Si under SiO₂. Added atoms follow the last. A change is an atom's binding energy with the defect, less its own in the clean stack. Places in Å count from the defect's centre, with z across the layers. A size check is what a cell of twice the area, relaxed again, would add to a line's initial-state part, going by the potential at that atom in our DFT code's HSE06. The values don't include it.", "mean_lines_of_the_clean_stack": [{"line": "Si 2p", "layer": "Si", "inner_atoms": 64, "of_which_a_hole_counts_in_the_mean": 1, "shift_eV": "the zero", "Si 2p binding energy from the valence edge of Si, eV": {"HSE06": 99.13, "r²SCAN": 99.28, "PBEsol": 99.59}, "standard_deviation_of_their_initial_state_shifts_in_PBEsol_eV": 0.07, "slope_of_the_layer's_initial_state_shifts_along_z_in_PBEsol_eV_per_nm": 0.03, "part of the line that is screening by the other layers, in the continuum model, eV": 0.02}, {"line": "Si 2p", "layer": "amorphous SiO₂ between interfaces 1 and 2", "inner_atoms": 9, "of_which_a_hole_counts_in_the_mean": 3, "shift_eV": {"HSE06": 3.71, "r²SCAN": 3.8, "PBEsol": 3.41}, "Si 2p binding energy from the valence edge of Si, eV": {"HSE06": 102.83, "r²SCAN": 103.08, "PBEsol": 103.0}, "standard_deviation_of_their_initial_state_shifts_in_PBEsol_eV": 0.22, "slope_of_the_layer's_initial_state_shifts_along_z_in_PBEsol_eV_per_nm": -0.4, "part of the line that is screening by the other layers, in the continuum model, eV": -0.54}, {"line": "O 1s", "layer": "amorphous SiO₂ between interfaces 1 and 2", "inner_atoms": 14, "of_which_a_hole_counts_in_the_mean": 3, "shift_eV": "the zero", "O 1s binding energy from the valence edge of Si, eV": {"HSE06": 531.94, "r²SCAN": 532.26, "PBEsol": 532.42}, "standard_deviation_of_their_initial_state_shifts_in_PBEsol_eV": 0.15, "slope_of_the_layer's_initial_state_shifts_along_z_in_PBEsol_eV_per_nm": -0.4, "part of the line that is screening by the other layers, in the continuum model, eV": -0.54}, {"line": "Zr 3d", "layer": "amorphous ZrO₂", "inner_atoms": 15, "of_which_a_hole_counts_in_the_mean": 3, "shift_eV": "the zero", "Zr 3d binding energy from the valence edge of Si, less that of gaseous ZrF₄ from the vacuum, eV": {"HSE06": -8.75, "r²SCAN": -8.44, "PBEsol": -8.33}, "standard_deviation_of_their_initial_state_shifts_in_PBEsol_eV": 0.2, "slope_of_the_layer's_initial_state_shifts_along_z_in_PBEsol_eV_per_nm": 0.16, "part of the line that is screening by the other layers, in the continuum model, eV": 0.01}, {"line": "O 1s", "layer": "amorphous ZrO₂", "inner_atoms": 27, "of_which_a_hole_counts_in_the_mean": 3, "shift_eV": {"HSE06": -1.53, "r²SCAN": -1.6, "PBEsol": -1.51}, "O 1s binding energy from the valence edge of Si, eV": {"HSE06": 530.4, "r²SCAN": 530.66, "PBEsol": 530.91}, "standard_deviation_of_their_initial_state_shifts_in_PBEsol_eV": 0.2, "slope_of_the_layer's_initial_state_shifts_along_z_in_PBEsol_eV_per_nm": 0.16, "part of the line that is screening by the other layers, in the continuum model, eV": 0.01}, {"line": "Si 2p", "layer": "amorphous SiO₂ between interfaces 3 and 4", "inner_atoms": 8, "of_which_a_hole_counts_in_the_mean": 3, "shift_eV": {"HSE06": 3.9, "r²SCAN": 3.99, "PBEsol": 3.58}, "Si 2p binding energy from the valence edge of Si, eV": {"HSE06": 103.03, "r²SCAN": 103.27, "PBEsol": 103.17}, "standard_deviation_of_their_initial_state_shifts_in_PBEsol_eV": 0.51, "slope_of_the_layer's_initial_state_shifts_along_z_in_PBEsol_eV_per_nm": -0.11, "part of the line that is screening by the other layers, in the continuum model, eV": -0.56}, {"line": "O 1s", "layer": "amorphous SiO₂ between interfaces 3 and 4", "inner_atoms": 16, "of_which_a_hole_counts_in_the_mean": 3, "shift_eV": {"HSE06": 0.04, "r²SCAN": 0.03, "PBEsol": 0.01}, "O 1s binding energy from the valence edge of Si, eV": {"HSE06": 531.98, "r²SCAN": 532.29, "PBEsol": 532.43}, "standard_deviation_of_their_initial_state_shifts_in_PBEsol_eV": 0.31, "slope_of_the_layer's_initial_state_shifts_along_z_in_PBEsol_eV_per_nm": -0.11, "part of the line that is screening by the other layers, in the continuum model, eV": -0.55}], "the_same_atoms_in_the_clean_stack": [{"atom": "Si85", "place": "1.7 Å into the Si from interface 1", "bonds_angstrom": {"Si77": 2.368, "Si94": 2.37, "Si80": 2.381, "Si95": 2.39}, "iao_charge": -0.18, "Si 2p shift, eV": {"HSE06": -0.06, "r²SCAN": -0.07, "PBEsol": -0.06}, "parts_of_PBEsol's_shift_eV": {"initial_state": -0.17, "final_state": 0.11}}, {"atom": "Zr140", "place": "0.7 Å into the amorphous SiO₂ from interface 2", "bonds_angstrom": {"O201": 1.963, "O173": 2.02, "O252": 2.02, "O286": 2.045, "O139": 2.194}, "iao_charge": 1.73, "Zr 3d shift, eV": {"HSE06": 0.68, "r²SCAN": 0.65}}, {"atom": "O97", "place": "at interface 1", "bonds_angstrom": {"Si94": 1.648, "Si91": 1.66}, "bond_angles_degrees": [142], "iao_charge": -0.89, "O 1s shift, eV": {"HSE06": -1.0, "r²SCAN": -0.98, "PBEsol": -0.97}, "parts_of_PBEsol's_shift_eV": {"initial_state": 0.07, "final_state": -1.04}}], "with_the_defect": [{"charge": "+1", "net_spin_moment_mu_B": 0, "Fermi levels at which our DFT code's HSE06 has it lowest of the charges that stayed at the defect, in eV over the valence edge of Si where that layer comes nearest, in a gap of 1.13 eV": [0.0, 0.13], "place": "0.9 Å into the Si from interface 1", "new_bonds_angstrom": {"Si85–H290": 1.58, "Si94–H290": 1.64}, "broken_bonds_angstrom": {"Si85–Si94": 3.12}, "atoms_with_a_hole": [{"atom": "Si85", "which": "bonded to the added H", "place": "1.9 Å into the Si from interface 1", "bonds_angstrom": {"H290": 1.577, "Si77": 2.346, "Si80": 2.367, "Si95": 2.389}, "iao_charge": 0.12, "Si 2p shift, eV": {"HSE06": 1.16}, "change_eV": {"HSE06": 1.22}, "size_check_eV": -0.01}, {"atom": "Zr140", "which": "8.6 Å from the defect's centre", "place": "0.7 Å into the amorphous SiO₂ from interface 2", "bonds_angstrom": {"O201": 1.975, "O173": 2.007, "O252": 2.024, "O286": 2.047, "O139": 2.202}, "iao_charge": 1.73, "Zr 3d shift, eV": {"HSE06": 0.76, "r²SCAN": 0.71, "PBEsol": 0.68}, "parts_of_PBEsol's_shift_eV": {"initial_state": 0.41, "final_state": 0.27}, "change_eV": {"HSE06": 0.08, "r²SCAN": 0.06}, "size_check_eV": 0.05}, {"atom": "O97", "which": "2.5 Å from the defect's centre", "place": "at interface 1", "bonds_angstrom": {"Si94": 1.603, "Si91": 1.683}, "bond_angles_degrees": [146], "iao_charge": -0.88, "O 1s shift, eV": {"HSE06": -0.03, "r²SCAN": -0.05, "PBEsol": -0.14}, "parts_of_PBEsol's_shift_eV": {"initial_state": 0.86, "final_state": -1.0}, "change_eV": {"HSE06": 0.97, "r²SCAN": 0.93, "PBEsol": 0.83}, "parts_of_PBEsol's_change_eV": {"initial_state": 0.8, "final_state": 0.03}, "size_check_eV": 0.0}], "near_atoms_angstrom": {"H290": [0.0, 0.0, 0.0], "Si85": [-0.81, 0.96, -0.96], "Si94": [1.42, -0.58, 0.58], "O105": [0.76, -1.25, 1.87], "O97": [2.27, 0.75, 0.88], "Si77": [-2.01, -0.62, -2.22], "O220": [-1.02, 0.27, 2.97], "Si95": [-1.81, 2.52, 0.54], "Si86": [2.24, -2.07, -0.94], "Si80": [0.77, 2.16, -2.25], "Si251": [0.32, -0.57, 3.31], "O99": [-0.54, 3.44, 0.96], "O106": [-2.49, 2.1, 1.95], "Si91": [3.36, 1.88, 0.27], "Si82": [-3.35, -2.01, -0.86], "Si78": [0.69, -3.37, -2.11], "Si69": [-0.58, -1.96, -3.54], "Zr140": [-1.62, -5.36, 6.58]}, "PBEsol's initial-state changes of the near atoms' lines, with no hole, eV": {"Si85 2p": 1.06, "Si94 2p": 1.02, "O105 1s": 0.77, "O97 1s": 0.8, "Si77 2p": 0.31, "O220 1s": 0.36, "Si95 2p": 0.32, "Si86 2p": 0.53, "Si80 2p": 0.38, "Si251 2p": 0.39, "O99 1s": 0.34, "O106 1s": 0.3, "Si91 2p": 0.42, "Si82 2p": 0.26, "Si78 2p": 0.34, "Si69 2p": 0.29}}, {"charge": "−1", "net_spin_moment_mu_B": 0, "Fermi levels at which our DFT code's HSE06 has it lowest of the charges that stayed at the defect, in eV over the valence edge of Si where that layer comes nearest, in a gap of 1.13 eV": [0.13, 1.13], "place": "2.7 Å into the amorphous SiO₂ from interface 2", "new_bonds_angstrom": {"Zr140–H290": 1.83}, "broken_bonds_angstrom": {"Zr140–O286": 2.89}, "atoms_with_a_hole": [{"atom": "Si85", "which": "6.7 Å from the defect's centre", "place": "1.6 Å into the Si from interface 1", "bonds_angstrom": {"Si77": 2.369, "Si94": 2.38, "Si80": 2.389, "Si95": 2.398}, "iao_charge": -0.18, "Si 2p shift, eV": {"HSE06": -0.09, "r²SCAN": -0.1, "PBEsol": -0.07}, "parts_of_PBEsol's_shift_eV": {"initial_state": -0.19, "final_state": 0.12}, "change_eV": {"HSE06": -0.03, "r²SCAN": -0.03, "PBEsol": -0.01}, "parts_of_PBEsol's_change_eV": {"initial_state": -0.01, "final_state": 0.0}, "size_check_eV": -0.04}, {"atom": "Zr140", "which": "bonded to the added H", "place": "1.1 Å into the amorphous SiO₂ from interface 2", "bonds_angstrom": {"H290": 1.834, "O201": 1.968, "O173": 2.031, "O252": 2.081, "O139": 2.183}, "iao_charge": 1.56, "Zr 3d shift, eV": {"HSE06": -0.33, "r²SCAN": -0.23, "PBEsol": -0.17}, "parts_of_PBEsol's_shift_eV": {"initial_state": -0.47, "final_state": 0.3}, "change_eV": {"HSE06": -1.01, "r²SCAN": -0.88}, "size_check_eV": 0.0}, {"atom": "O97", "which": "6.9 Å from the defect's centre", "place": "0.1 Å into the Si from interface 1", "bonds_angstrom": {"Si94": 1.647, "Si91": 1.657}, "bond_angles_degrees": [144], "iao_charge": -0.89, "O 1s shift, eV": {"HSE06": -1.05, "r²SCAN": -1.03, "PBEsol": -0.99}, "parts_of_PBEsol's_shift_eV": {"initial_state": 0.05, "final_state": -1.04}, "change_eV": {"HSE06": -0.05, "r²SCAN": -0.05, "PBEsol": -0.02}, "parts_of_PBEsol's_change_eV": {"initial_state": -0.02, "final_state": 0.0}, "size_check_eV": -0.05}], "near_atoms_angstrom": {"H290": [0.0, 0.0, 0.0], "Zr140": [0.43, 0.68, 1.65], "O169": [0.6, -2.61, 0.02], "O201": [1.12, 2.32, 0.8], "O139": [0.85, -1.38, 2.23], "O173": [-1.25, 0.42, 2.76], "Si282": [0.92, -2.86, 1.58], "O252": [2.29, 0.58, 2.59], "Si160": [-0.12, -3.36, -1.2], "O106": [-0.33, -2.5, -2.55], "O242": [3.58, -0.16, 0.29], "O143": [-2.12, -2.08, 2.43], "H104": [-0.07, 2.88, -2.68], "O103": [-2.95, 0.75, -2.63], "Si135": [-2.4, -0.67, 3.16], "O99": [1.62, -1.19, -3.57], "O236": [-1.62, -3.77, -0.7], "Si85": [1.56, -3.84, -5.25], "O97": [4.39, -3.88, -3.67]}, "PBEsol's initial-state changes of the near atoms' lines, with no hole, eV": {"Zr140 3d": -0.86, "O169 1s": -0.3, "O201 1s": -0.61, "O139 1s": -0.29, "O173 1s": 0.1, "Si282 2p": -0.29, "O252 1s": -0.44, "Si160 2p": -0.15, "O106 1s": -0.13, "O242 1s": -0.15, "O143 1s": -0.09, "O103 1s": -0.07, "Si135 2p": -0.01, "O99 1s": -0.06, "O236 1s": -0.06}}], "agreement_of_the_functionals_on_the_changes": {"margin": 0.1, "all methods": {"on_each_atom's_sign": {"agree": 2, "disagree": 0, "too_close_to_tell": 3}, "on_each_pair's_order": {"agree": 8, "disagree": 0, "too_close_to_tell": 2}}, "r²SCAN against HSE06": {"on_each_atom's_sign": {"agree": 2, "disagree": 0, "too_close_to_tell": 3}, "on_each_pair's_order": {"agree": 8, "disagree": 0, "too_close_to_tell": 2}, "mean_difference": 0.014, "mean_absolute_difference_as_percent_of_the_mean_size": 8.9, "mean_absolute_difference_in_changes_between_atoms_as_percent_of_their_mean_size": 8.8}, "PBEsol against HSE06": {"on_each_atom's_sign": {"agree": 1, "disagree": 0, "too_close_to_tell": 2}, "on_each_pair's_order": {"agree": 2, "disagree": 0, "too_close_to_tell": 1}, "mean_difference": -0.03, "mean_absolute_difference_as_percent_of_the_mean_size": 18.1, "mean_absolute_difference_in_changes_between_atoms_as_percent_of_their_mean_size": 16.7}}, "median minutes for one hole on 32 CPUs, with each functional starting from the last one's orbitals": {"PBEsol": 5.3, "r²SCAN": 7.8, "HSE06": 60.2}, "run_times": ["single points of the ground state in VASP, in PBEsol, then r²SCAN, then HSE06, 3 runs (289 to 290 atoms): 2,953 to 4,788 s each on 32 vCPUs (AMD EPYC).", "single points with a core hole in VASP, in PBEsol, then r²SCAN, then HSE06, 22 runs (289 to 290 atoms): 2,375 to 17,161 s each on 32 vCPUs (AMD EPYC, Intel Xeon).", "single points with a core hole and no empty bands in VASP, from PBEsol's ground state, in PBEsol, then r²SCAN, then HSE06, 6 runs (289 to 290 atoms): 12,309 to 21,506 s each on 32 vCPUs (AMD EPYC, Intel Xeon).", "single points with a core hole and no empty bands in VASP, from PBEsol's ground state, in PBEsol, then r²SCAN, 4 runs (289 atoms): 620 to 2,225 s each on 32 vCPUs (AMD EPYC, Intel Xeon).", "single points with a core hole and no empty bands in VASP, from PBEsol's ground state, in PBEsol (290 atoms): 677 s on 32 vCPUs (AMD EPYC)."]}